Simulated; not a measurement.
{"film": "amorphous In–Ga–Zn oxide (In:Ga:Zn = 2:1:3)", "defect": "an oxygen vacancy", "method": "Plane-wave PAW DFT in VASP 6.6.1, with the potentials In_d, Ga_d_GW, Zn, O and H, at 450 eV, in a periodic amorphous cell of about 72 metal atoms, made self-consistent at the one k-point (¼, ¼, ¼). Each run begins with a rough one in PBEsol, which in a charged cell gives a BRMIX warning, as it starts from neutral atoms. Every run is a single point at a structure that r²SCAN relaxed in our DFT code, in a cell that a learned potential had quenched. A defect's structure is a minimum from a search about one site. It needn't be the lowest there, nor its charge the stable one. The cell has one defect for about 100 O, and a uniform background cancels any charge. Its O are matched to the perfect film's by the least movement, which also names any vacant site, and a distance from the defect is from the nearest of that site and its H. r²SCAN and LAK are meta-GGAs, and HSE06 is a screened hybrid. A quadrupole coupling, as NMR sees it, is C_Q = eQV_zz/h, where V_zz is the largest principal value in size of the electric field gradient at the nucleus, with the atoms at rest and no spin. η is that tensor's asymmetry, from 0 to 1, and near 1 the sign of C_Q means little. Q is 2.85783 for ²H, −25.58 for ¹⁷O, 772 for ¹¹⁵In, 107 for ⁷¹Ga and 122 for ⁶⁷Zn, in mb (Pyykkö, Mol. Phys. 116, 1328, 2018), the last good to 8%. The cores are frozen, so their polarisation is left out. The atoms described are any H, any hydroxyl's O, the nearest metal to any H on metal and, where electrons are trapped, the nearby metal or pair of metals whose spheres gain most s electrons in r²SCAN. Beside an H, those must also match the metals that hold the electrons in our DFT code. If that leaves no O or no metal, the most changed one is added, which is that within 4 Å whose 1s level the defect moves most, up or down. In, Ga and Zn count as bonded to O within 2.65, 2.35 and 2.5 Å, and to H within 2.45, 2.2 and 2.25, and H to O within 1.3.", "film's_making": "The film is modelled by 7 cubic, periodic and stoichiometric cells of 162 atoms, with no surface and no hydrogen of their own. A learned potential cooled each from a melt, at 10 K/ps from 1,900 to 700 K, at no pressure. 3 more of this film's cells were dropped for beginning to crystallise. r²SCAN relaxed the cells to zero pressure, though a cube keeps a shear stress of about 1 GPa, and aged them: it put a vacancy (neutral, and +2) or a proton at each O, or a hydride beside each metal atom, relaxed, undid that and relaxed again, and kept any form that was over 0.04 eV lower with no O–O or metal–metal bond. A wider search can still find lower ones. A sputtered or ALD film isn't made so, and its structure may differ.", "known_errors": "Against PySCF's r²SCAN with all electrons in 11 small molecules, the gradients at In, Ga and Zn were on average 10 to 12% too small with the usual potentials, and 2 to 4% with semicore ones, which free the next s and p shells. With either they were about 4% too small at O, and 3% too large at H. In four cells of amorphous InGaZnO₄, semicore potentials raised In's by 10%, Ga's by 9% and Zn's by 4%. No value here is corrected for that. In five defects' cells with the usual potentials, a cutoff of 600 eV or four k-points moved an element's in r²SCAN by under 1% on average. No larger cell was tried, and no second code has repeated a film.", "lab_check": "Against seven measured couplings of Zn, Ga and O in crystalline oxides and hydroxides, r²SCAN's median miss was 20%, which misses our bar of 15%, LAK's 20% and HSE06's 18%. r²SCAN's were 20 to 26% too small at three Ga, 43% at the one Zn, and up to 17% too large at three O. With semicore potentials, which we tried afterwards, its median miss was 18%. We found none at In or H, or in a film.", "series": "Quadrupole couplings: oxygen vacancies in amorphous In–Ga–Zn oxide (In:Ga:Zn = 2:1:3)", "cell": {"name": "cell 4, site 109", "atoms_with_no_defect": "In24 Ga12 Zn36 O90", "side_Å": 12.63, "film's_density_g/cm³": 6.06}, "charge": "+2", "metals_about_the_vacant_site_in_the_perfect_film": "GaZn3", "atoms_within_4_Å_of_the_defect_or_described_below,_by_their_numbers_in_this_cell,_xyz_in_Å": "the vacant site: 0.00 0.00 0.00; Zn 47: -2.06 -0.58 -0.84; Zn 55: 2.37 -0.15 -0.21; O 126: -0.83 -0.38 -2.33; Zn 36: 0.04 -0.60 2.48; O 113: 0.28 2.74 0.59; O 150: -2.29 1.53 -0.65; O 89: -1.83 -0.44 2.15; Ga 30: -0.89 2.72 -0.78; O 102: -1.89 -2.35 0.05; O 135: 2.62 1.65 -0.57; O 151: 2.28 -0.84 -2.02; O 121: 0.61 1.11 3.04; O 76: 0.45 -2.42 2.25; O 91: 2.90 -1.31 1.13; Zn 50: -0.31 -3.30 0.63; O 82: 0.12 2.48 -2.36; Ga 29: -0.22 2.64 2.33; Zn 44: 0.70 -0.93 -3.34; O 130: 0.85 -3.50 -1.00; In 5: -1.63 1.20 -3.27", "nuclei": [{"nucleus": "¹⁷O of atom 91", "is": "the most changed O within 4 Å", "neighbours_(and_how_many_O_each_metal_has)": "Zn at 1.85 Å (3 O), Zn at 1.93 Å (4 O), In at 2.07 Å (5 O)", "from_the_defect_Å": 3.37, "in_the_perfect_film": "Zn at 1.93 Å (4 O), Zn at 1.95 Å (5 O), In at 2.05 Å (5 O)", "moved_from_there_Å": 0.13, "in_the_perfect_film_in_r²SCAN": {"C_Q_MHz": 5.05, "η": 0.69}, "C_Q_MHz": {"r²SCAN": 4.58, "LAK": 4.37, "HSE06": 4.7}, "η": {"r²SCAN": 0.33, "LAK": 0.3, "HSE06": 0.36}}, {"nucleus": "⁶⁷Zn of atom 36", "is": "the most changed metal within 4 Å", "neighbours": "O at 1.88, 1.89 and 1.91 Å; nearest metal Ga at 3.20 Å", "from_the_defect_Å": 2.55, "in_the_perfect_film": "O at 1.94, 1.98, 1.99 and 2.02 Å; nearest metal Zn at 2.96 Å", "moved_from_there_Å": 0.52, "in_the_perfect_film_in_r²SCAN": {"C_Q_MHz": -7.2, "η": 0.41}, "C_Q_MHz": {"r²SCAN": 50.5, "LAK": 51.4, "HSE06": 51.6}, "η": {"r²SCAN": 0.29, "LAK": 0.28, "HSE06": 0.34}}], "other_atoms_within_4_Å": {"columns": "the atom (and its neighbours), its distance from the defect in Å, C_Q in MHz in the perfect film in r²SCAN, the same here in r²SCAN, LAK and HSE06, and η here in r²SCAN", "rows": ["Zn 47 (4 O, was 5 O) 2.30 -13.1 -16.0 -16.2 -16.6 0.30", "Zn 55 (3 O, was 4 O) 2.39 -9.8 52.4 53.4 53.4 0.42", "O 126 (InZn2, was In2Zn2) 2.50 2.17 5.29 4.91 5.57 0.15", "O 113 (InGa2) 2.82 4.52 5.11 4.67 5.36 0.41", "O 150 (InGaZn, was In2GaZn) 2.83 3.06 5.27 5.00 5.44 0.57", "O 89 (GaZn2) 2.86 4.57 3.52 3.14 3.73 0.78", "Ga 30 (4 O) 2.97 16.9 15.1 15.1 15.7 0.69", "O 102 (InZn3, was In2Zn2) 3.02 1.56 2.23 2.11 2.34 0.11", "O 135 (In2Zn2) 3.15 -2.83 4.07 3.83 4.25 0.58", "O 151 (Zn4) 3.16 -3.29 -3.35 -3.16 -3.47 0.32", "O 121 (InGaZn) 3.30 5.74 5.71 5.26 5.95 0.53", "O 76 (Zn4) 3.33 3.52 4.03 3.89 4.06 0.88", "Zn 50 (4 O) 3.38 13.4 13.8 14.2 14.4 0.88", "O 82 (In3Ga) 3.42 2.11 -2.76 -2.66 -2.87 0.77", "Ga 29 (4 O) 3.53 5.2 6.0 6.1 6.2 0.78", "Zn 44 (4 O) 3.54 20.3 20.0 20.3 20.3 0.30", "O 130 (In2Zn2, was InZn3) 3.74 -1.24 2.29 2.12 2.38 0.82", "In 5 (5 O, was 6 O) 3.85 -339 -359 -356 -384 0.55"]}, "run_times": ["r²SCAN ground state, with core levels and field gradients, in VASP, 2 runs (161 to 162 atoms): 672 to 1,136 s each on 16 vCPUs (AMD EPYC, Intel Xeon).", "LAK ground state, with core levels and field gradients, in VASP (161 atoms): 451 s on 16 vCPUs (AMD EPYC).", "HSE06 ground state, with core levels and field gradients, in VASP (161 atoms): 3,272 s on 16 vCPUs (Intel Xeon)."]}